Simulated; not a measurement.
{"formula": "CuAl2S4", "space_group": "Fd-3m", "property": "band gap", "method": {"name": "HSE06, without phonons or spin–orbit coupling", "program": "dft", "known_error": "In our tests HSE06 left no gap in two magnets that are measured to have one of about 1 eV or more."}, "notes": ["The calculation keeps the crystal's symmetry, so it could miss a gap that needs orbitals or charges to order, or atoms to pair."], "caution": "The crystal's structure or ground state is in some doubt; see the notes after the results.", "values": {"band_gap_eV": 0.0, "sizes_of_the_largest_moments_within_atomic_spheres_μB": {"Cu": 0.22}}, "structure": {"origin_choice": 2, "cell": {"a": 9.901}, "sites": [["Cu", "8a", 0.125, 0.125, 0.125], ["Al", "16d", 0.5, 0.5, 0.5], ["S", "32e", 0.2573, 0.2573, 0.2573]], "relaxed_in": "r²SCAN", "starting_structure": "a calculated one from the Open Quantum Materials Database"}, "ground_state": {"method": "r²SCAN", "program": "dft", "energy_above_hull_meV_per_atom": 47, "band_gap_eV": 0.0, "magnetic_order": "antiferromagnetic", "kind_of_order_is_decided_in_this_method": false}, "notes_on_the_results": {"notes": ["The remaining notes are on the crystal's structure and ground state.", "The magnetic order is undecided, since the lowest states are too close to rank with confidence. Only some starts reach its moments, and DFT often gives such a metal moments that the real one lacks, so this one's may not be real."]}, "run_times": {"this_property": ["HSE06 single point with band energies (14 atoms, 4×4×4 k-mesh, bands at 2 k-points, spin-polarised): 2.5 min on 16 vCPUs (AMD EPYC).", "PBEsol+U single point (14 atoms, 2×2×2 k-mesh, spin-polarised): 5 s on 4 vCPUs (Intel Xeon Platinum 8124M).", "HSE06 single point (14 atoms, 4×4×4 k-mesh, spin-polarised): 4.4 min on 16 vCPUs (Intel Xeon).", "Together these used 1.8 vCPU-hours."]}}